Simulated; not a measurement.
{"subject": "Segregation of N to the coincidence interface of Rh(111) with N-terminated TiN(111)", "series": ["Guests at the coincidence interface of Rh(111) with N-terminated TiN(111), in which the guest changes", "N at the interfaces of Rh (fcc), in which the other material or the faces that meet changes"], "method": "Plane-wave PAW r²SCAN, at a cutoff of 510 eV, with no spin–orbit coupling, zero-point energy or entropy. The periodic cell has 187 sites and one guest for every 1.00 nm² of the interface, 10.7 Å from its images. Its size is fixed, and its second interface, whose atoms are held, is 12.7 Å away across the Rh. The learned potential PET-MAD proposed forms at the interface from 72 starts. r²SCAN relaxed 9 of those forms, mostly the likeliest to be lowest. The perfect crystal, in a cell of 108 sites, was searched likewise. The starts had the guest both on sites and in holes, and an atom that it replaces goes to the perfect crystal. A guest beside a vacancy wasn't tried, and a large one may lie lower there. Nor was it tried on the sites of the TiN or inside that, where it may lie lower. Relaxations ran to 0.015 eV/Å, looser than the program's default, on 4 k-points with a Gaussian smearing of 0.25 eV. Each energy is a single point on 25 k-points, at a smearing of 0.15 eV, with a search for lower electronic states, extrapolated to no smearing. In those the program solves a few k-points and interpolates to the rest, which isn't its default, and the search's trials take a coarser mesh. The other cells' meshes are about as dense. The other methods are such single points on r²SCAN's lowest structures, scaled to their own volume of Rh: PBEsol (480 eV, lengths × 0.9943) and RPBE (480 eV, lengths × 1.0142). Neighbours are an element's atoms up to 1.25 times as far as its nearest. A segregation energy is a form's energy less that of the guest's lowest form in the perfect crystal, so a negative one means that the interface binds it. Whether the guest would dissolve or precipitate isn't tested.", "known_errors": "In our tests on 6 cases at interfaces, twice the area moved the lowest segregation energy by 0.04 eV on average (8% of the mean size, and at most 0.11 eV), and the change in the work of separation by 0.07 eV on average (8% of the mean size, and at most 0.18 eV). Harder searches on other potentials found a form over 0.05 eV lower, in the bulk or at the interface, in none of 20 random cases, and on the faces in 4 of 20. None of those tests had a compound wire or SiO2. ", "lab_check": "Too few measurements could be compared to pass or fail our segregation energies at interfaces. Against the only one, a loosely measured enthalpy at Al's interface with Al₂O₃, r²SCAN bound the guest too weakly, by 57% of the measured size.", "clean_interface": {"method": "r²SCAN", "surface_cells_of_wire_and_partner": [16, 13], "angle_between_their_shortest_lattice_vectors_deg": 13.9, "wire_strain_percent": 0, "partner_principal_strains_percent": [-0.4, -0.4], "wire_thickness_A": 12.7, "partner_thickness_A": 8.9, "wire_atoms_in_a_full_layer": 16, "wire_atoms_added_at_the_interface": 0, "wires_outer_layers": [{"atoms": 16, "spacing_from_the_partners_first_layer_A": 1.83}], "pairs_across_the_interface": {"Rh-N": {"shortest_A": 1.98, "within_2.56_A": {"pairs_per_nm2": 19.0, "mean_A": 2.12}}, "Rh-Ti": {"shortest_A": 2.86, "within_3.62_A": {"pairs_per_nm2": 33.0, "mean_A": 3.22}}}, "work_of_separation_J_m2": 2.13, "work_of_parting_one_layer_within_the_wire_J_m2": 4.41, "found_by": "learned potentials' searches over translations and the number of the wire's atoms, with the lowest forms relaxed in r²SCAN. The orientation and termination were chosen, and the interface was kept sharp."}, "in_the_perfect_crystal": [{"form": "interstitial", "r²SCAN": {"nearest_site_of_the_clean_cell_A": 1.9, "guest_to_neighbours_A": {"Rh": [2.0, 2.0, 2.0, 2.0, 2.0, 2.0]}, "guest_Voronoi_volume_A3": 8.0, "largest_move_of_the_host_A": 0.1, "guest_Bader_charge_e": -0.91}}, {"form": "interstitial", "r²SCAN": {"nearest_site_of_the_clean_cell_A": 1.64, "guest_to_neighbours_A": {"Rh": [1.86, 1.86, 1.86, 1.86]}, "guest_Voronoi_volume_A3": 9.7, "largest_move_of_the_host_A": 0.22, "guest_Bader_charge_e": -0.8, "above_the_lowest_eV": 0.11}}], "at_the_interface": [{"form": "off its site, 2.0 Å from the plane, with one Rh site left empty 1.8 Å away", "such_places_per_nm2": 3.0, "r²SCAN": {"site_without_the_guest": {"neighbours": "1 N at a mean 2.14 Å and 9 Rh at a mean 2.68 Å", "Voronoi_volume_A3": 13.0}, "guest_off_that_site_A": 1.81, "guest_to_neighbours_A": {"Rh": [1.95, 1.96, 1.96, 1.97, 2.01]}, "guest_Voronoi_volume_A3": 10.5, "largest_move_of_the_host_A": 0.2, "guest_Bader_charge_e": -0.85, "segregation_energy_eV": -0.44}}, {"form": "off its site, 2.0 Å from the plane, with one Rh site left empty 1.8 Å away", "such_places_per_nm2": 3.0, "r²SCAN": {"site_without_the_guest": {"neighbours": "1 N at a mean 2.13 Å, 9 Rh at a mean 2.69 Å and 1 Ti at a mean 2.86 Å", "Voronoi_volume_A3": 12.9}, "guest_off_that_site_A": 1.82, "guest_to_neighbours_A": {"Rh": [1.95, 1.96, 1.97, 1.98, 2.04]}, "guest_Voronoi_volume_A3": 10.6, "largest_move_of_the_host_A": 0.24, "guest_Bader_charge_e": -0.86, "segregation_energy_eV": -0.27}}, {"form": "interstitial, 1.5 Å from the plane", "such_places_per_nm2": 1.0, "r²SCAN": {"nearest_site_of_the_clean_cell_A": 1.64, "guest_to_neighbours_A": {"Rh": [1.85, 1.86, 1.87, 1.87]}, "guest_Voronoi_volume_A3": 9.7, "largest_move_of_the_host_A": 0.26, "guest_Bader_charge_e": -0.76, "segregation_energy_eV": -0.13}}, {"form": "interstitial, 2.0 Å from the plane", "such_places_per_nm2": 3.0, "r²SCAN": {"nearest_site_of_the_clean_cell_A": 1.83, "guest_to_neighbours_A": {"Rh": [1.99, 2.0, 2.0, 2.01, 2.03, 2.04]}, "guest_Voronoi_volume_A3": 8.1, "largest_move_of_the_host_A": 0.16, "guest_Bader_charge_e": -0.91, "segregation_energy_eV": -0.12}}, {"form": "interstitial, 2.0 Å from the plane", "such_places_per_nm2": 3.0, "r²SCAN": {"nearest_site_of_the_clean_cell_A": 1.73, "guest_to_neighbours_A": {"Rh": [1.96, 1.99, 2.0, 2.01, 2.02, 2.06]}, "guest_Voronoi_volume_A3": 8.1, "largest_move_of_the_host_A": 0.24, "guest_Bader_charge_e": -0.9, "segregation_energy_eV": -0.1}}, {"form": "in place of Rh, 1.9 Å from the plane (the tightest site)", "such_places_per_nm2": 3.0, "r²SCAN": {"site_without_the_guest": {"neighbours": "2 N at a mean 2.25 Å, 9 Rh at a mean 2.70 Å and 1 Ti at a mean 2.87 Å", "Voronoi_volume_A3": 12.8}, "guest_off_that_site_A": 1.12, "guest_to_neighbours_A": {"Rh": [1.9, 1.94, 2.02, 2.1]}, "guest_Voronoi_volume_A3": 11.6, "largest_move_of_the_host_A": 0.48, "guest_Bader_charge_e": -0.77, "segregation_energy_eV": 0.02}}, {"form": "in place of Rh, 2.4 Å from the plane (the roomiest site)", "such_places_per_nm2": 3.0, "r²SCAN": {"site_without_the_guest": {"neighbours": "12 Rh at a mean 2.69 Å", "Voronoi_volume_A3": 13.8}, "guest_off_that_site_A": 1.11, "guest_to_neighbours_A": {"Rh": [1.89, 1.95, 2.09, 2.12]}, "guest_Voronoi_volume_A3": 12.2, "largest_move_of_the_host_A": 0.31, "guest_Bader_charge_e": -0.77, "segregation_energy_eV": 1.12}}], "lowest_form": {"segregation_energy_eV": {"r²SCAN": -0.44, "PBEsol": -0.25, "RPBE": -0.53}, "agreement": "The methods agree on the sign. In r²SCAN, PBEsol and RPBE the interface binds the guest. They span 0.28 eV, or 53% of the largest."}, "cohesion": {"method": "The cell is parted between its two materials by 13 Å of vacuum, with a dipole correction, and relaxed. The change in the work of separation is the guest's energy on the faces less that in its lowest form at the interface (Rice and Wang's measure), so a positive one strengthens it and a negative one embrittles it. This is ideal brittle parting, with no plasticity, and it matters only as far as the guest gathers there. r²SCAN relaxed 4 of the potential's forms on the faces. The two materials stay joined at the cell's second interface.", "lab_check": "This sort missed its lab check, of the sign of a guest's effect on adhesion. With the guest in the lowest form that counted on either face, r²SCAN (in some cases r²SCAN+rVV10) had the right sign in 12 of 13 cases where it lowers a measured adhesion, and in 6 of 11 where it raises one (3 of 11 before we found values on oxides' faces unsound, and stopped counting them). With the guest kept on the wire's face those were 9 of 13 and 9 of 11. Most of the measurements are loose, and a bare face can be far more reactive than a real one.", "doubts": ["Some of these results are doubtful; see the notes after them."], "with_the_guest_on_the_face_of_the_wire": {"form": "added, 1.1 Å beyond the outermost plane of the face of Rh", "r²SCAN": {"guest_to_neighbours_A": {"Rh": [1.88, 1.88, 1.89]}, "largest_move_of_the_host_A": 0.11, "guest_Bader_charge_e": -0.72, "change_in_work_function_eV": 0.09, "segregation_energy_eV": -2.23}, "change_in_work_of_separation_eV_per_guest": {"r²SCAN": -1.79, "PBEsol": -1.99, "RPBE": -1.65}, "at_this_coverage": {"r²SCAN": {"J_m2": -0.29, "percent_of_the_clean_work": -13.5}}, "agreement": "The methods agree on the sign. In r²SCAN, PBEsol and RPBE it lowers the work of separation of the interface. They span 0.34 eV, or 17% of the largest."}, "with_the_guest_on_the_face_of_the_other_material": {"form": "added, 2.2 Å beyond the outermost plane of the face of TiN", "r²SCAN": {"guest_to_neighbours_A": {"N": [1.09]}, "largest_move_of_the_host_A": 1.12, "guest_Bader_charge_e": 0.16, "change_in_work_function_eV": -0.68, "segregation_energy_eV": -0.99}, "change_in_work_of_separation_eV_per_guest": {"r²SCAN": -0.55, "PBEsol": -1.1, "RPBE": -1.08}, "at_this_coverage": {"r²SCAN": {"J_m2": -0.09, "percent_of_the_clean_work": -4.1}}, "agreement": "The methods agree on the sign. In r²SCAN, PBEsol and RPBE it lowers the work of this parting, which isn't the easiest. They span 0.55 eV, or 50% of the largest."}, "notes_on_the_results": {"doubts": ["In r²SCAN, on the faces, the cell without the guest is magnetic, which may be an artefact."]}}, "structure": {"about": "The lowest form at the interface, relaxed in r²SCAN, in Å, from the guest outwards. The interface is normal to z.", "cell": [[10.749, 0.0, 0.0], [-5.375, 9.309, 0.0], [-5.375, 3.103, 21.653]], "atoms": "N 0.00 0.00 0.00; Rh -1.37 -0.80 -1.12; Rh 0.06 1.64 -1.08; Rh 1.42 -0.79 -1.10; Rh -1.23 0.81 1.31; Rh -0.04 -1.64 1.16; N 0.04 1.13 2.92; Rh -2.66 1.58 -1.10; Rh 2.69 -1.55 1.08; Rh 0.03 -0.01 -3.33; Rh 2.77 1.53 -1.09; Rh 0.04 -3.16 -1.12; Rh -2.73 -1.65 1.13; Rh 0.13 3.20 1.14; N -0.73 -1.74 3.01; N 2.18 -1.03 2.94; Ti 0.54 -0.53 3.87; N -2.80 0.43 2.87; Rh -3.90 0.75 1.09; Rh -2.55 3.13 1.07; Rh 2.77 2.96 1.07; Rh -4.00 -0.78 -1.11; Rh -2.63 -3.13 -1.09; Rh -2.66 0.00 -3.30; Rh 1.37 2.31 -3.28; Rh -1.32 2.31 -3.30; Rh -1.28 3.90 -1.10; Rh 4.03 0.72 1.12; Rh -1.31 -2.34 -3.30; Rh 2.72 -0.01 -3.28; Rh 1.38 -3.90 1.05; Rh 2.72 -3.11 -1.11; Rh 1.37 -2.34 -3.30; Rh 1.43 3.89 -1.08; Rh 4.07 -0.79 -1.09; Rh -1.29 -4.00 1.08; N 3.00 1.84 2.82; Ti -1.58 1.58 3.96; Ti 1.31 2.31 3.77; Ti -2.40 -1.26 3.93; N -2.03 3.25 3.00; N 0.89 4.04 2.87; N 1.34 -3.88 3.03; Ti 3.42 0.19 3.87; Ti -0.32 -3.39 3.92; N -3.62 -2.44 2.87; N -1.16 -0.06 5.25; Ti 2.60 -2.68 3.90; N 1.75 0.66 5.20; Rh -5.31 1.52 -1.09; Rh -3.97 3.87 -1.11; Rh -4.00 2.32 -3.30; Rh 4.09 -3.81 1.08; Rh 5.38 -1.50 1.10; Rh 1.37 0.76 -5.48; Rh -1.33 0.76 -5.50; Rh 0.03 -1.57 -5.50; Rh 0.03 -4.68 -3.30; Rh 4.06 2.31 -3.31; Rh 4.07 -2.34 -3.29; N 0.93 -2.20 5.27; N 5.06 -0.31 2.85; N -0.32 2.80 5.23; Ti -0.77 4.44 3.89; Ti -4.45 0.89 3.91; N 4.24 -3.18 2.98; Rh -5.25 3.02 1.07; N -4.89 2.57 2.98; Rh 0.02 3.10 -5.48; Rh -2.66 -1.56 -5.50; Rh 2.72 -1.57 -5.48; Rh 5.41 -0.01 -3.29; Rh 2.73 -4.67 -3.29; N -1.98 -2.92 5.26; Rh 5.43 -3.09 -1.10; N -3.23 2.08 5.27; Ti 0.12 1.14 6.43; Ti -3.66 3.75 3.92; N 3.82 -1.49 5.24; N -4.04 -0.78 5.25; Ti -0.73 -1.71 6.45; Rh -2.67 3.09 -5.48; Rh -4.01 0.76 -5.49; Rh -1.32 -3.89 -5.48; Rh 2.71 3.10 -5.48; Rh 1.37 -3.89 -5.49; Rh 4.06 0.75 -5.49; Ti 2.19 -1.00 6.44; Ti 5.47 -1.96 3.92; Ti -2.82 0.41 6.48; Ti 2.98 1.86 6.41; Ti -1.97 3.26 6.45; Ti 0.92 3.98 6.42; N -2.38 4.95 5.27; N 0.52 -0.53 7.64; Rh -6.65 3.83 -1.11; Ti -3.62 -2.44 6.47; Rh 0.02 1.54 -7.66; Rh 1.40 -0.78 -7.67; Rh -1.32 -0.78 -7.68; Rh 4.05 -3.89 -5.49; Rh 5.40 -1.57 -5.49; Rh 6.75 -2.34 -3.28; Rh 5.41 -4.67 -3.30; Rh 6.81 -3.93 1.12; N -1.55 1.61 7.65; N 1.34 2.32 7.64; N -2.39 -1.26 7.68; N -6.11 1.36 5.23; Ti -6.55 3.07 3.85; Rh -5.35 3.09 -5.48; Rh 2.71 1.55 -7.66; Rh 0.02 -3.08 -7.69; Rh -2.69 1.52 -7.68; N -0.32 -3.40 7.62; Ti 4.26 -3.18 6.44; N 3.40 0.18 7.64; Ti -4.89 2.55 6.44; N 2.59 -2.69 7.62; N -5.29 4.23 5.27; Ti -5.69 -0.31 6.46; N 5.89 -3.64 5.24; Rh 4.07 -0.79 -7.68; Rh 2.73 -3.14 -7.69; N -0.72 4.46 7.64; N -4.45 0.88 7.68; N -6.94 4.77 2.98; Ti -1.12 -0.02 8.97; Ti 1.75 0.65 8.96; N -3.63 3.75 7.62; Ti 0.96 -2.20 8.97; Ti -4.03 5.43 6.44; Ti -0.30 2.80 8.96; Rh 5.38 1.55 -7.68; Rh 1.33 -5.46 -7.68; N -5.27 -1.97 7.68; Rh 6.75 -3.89 -5.49; Ti -1.92 -2.89 9.02; Ti -3.25 2.09 9.02; Rh 0.10 -0.04 -9.84; Rh 5.39 -3.13 -7.68; Rh 8.09 -4.67 -3.29; Ti 3.84 -1.55 9.02; Ti -4.03 -0.78 9.11; N -0.67 -1.70 9.90; N 0.12 1.13 10.03; Rh 1.35 2.32 -9.82; Rh -1.35 2.22 -9.85; N 2.20 -1.03 9.91; Rh -2.66 -0.07 -9.87; Rh 1.46 -2.34 -9.85; Rh 6.73 -0.79 -7.66; Rh 2.78 0.03 -9.85; Rh 4.03 -5.48 -7.67; Rh -1.29 -2.30 -9.92; N -8.18 3.51 5.20; N -2.76 0.46 10.02; N -6.53 3.03 7.63; Ti -2.37 4.91 8.97; Ti -6.95 4.72 6.44; Ti 0.56 5.63 8.97; N -1.97 3.26 9.91; Ti -8.63 5.21 3.93; N 0.93 3.98 10.03; Rh -0.05 -4.56 -9.85; Rh 4.01 2.41 -9.84; N -3.58 -2.50 10.02; Ti -6.14 1.35 8.97; Rh 4.04 -2.40 -9.92; Rh -4.09 2.35 -9.92; N 4.25 -3.24 9.90; Ti -5.29 4.24 8.97; Rh 2.63 -4.76 -9.85; Rh 5.42 0.05 -9.87; N -4.91 2.58 9.90; N -5.74 -0.31 10.02; Rh 8.06 -3.09 -7.68; Rh 6.73 -5.45 -7.66; N -4.03 5.42 9.85; Rh 6.65 -2.33 -9.87; Rh 5.31 -4.73 -9.84; N -8.59 5.18 7.65; Ti -8.16 3.50 8.96; N -7.75 1.85 10.03; N -6.93 4.73 9.91; Rh 9.40 -5.41 -7.66; Rh 7.99 -4.60 -9.85"}, "run_times": ["relaxations with the learned potential PET-MAD, which propose the guest's sites, 3 runs (108 to 187 atoms): 52 to 898 s each on 16 vCPUs (AMD EPYC, Intel Xeon).", "r²SCAN relaxation, 4 runs (108 to 109 atoms): 135 to 233 s each on 8 vCPUs (AMD EPYC).", "r²SCAN single point, with a search for lower electronic states, in the DFT code, 10 runs (108 to 188 atoms): 35 to 181 s each on one H200.", "PBEsol stresses of the perfect crystal, for its lattice, in the DFT code (1 atoms): 6 s on 16 vCPUs (AMD EPYC).", "PBEsol single point, with a search for lower electronic states, in the DFT code, 2 runs (108 to 109 atoms): 24 to 25 s each on one H100.", "RPBE stresses of the perfect crystal, for its lattice, in the DFT code (1 atoms): 5 s on 16 vCPUs (AMD EPYC).", "RPBE single point, with a search for lower electronic states, in the DFT code, 8 runs (108 to 188 atoms): 23 to 78 s each on one H200.", "r²SCAN relaxation, 8 runs (187 to 188 atoms): 14 to 35 s each on one H200.", "r²SCAN relaxation, 11 runs (187 to 188 atoms): 335 to 638 s each on 16 vCPUs (AMD EPYC, Intel Xeon).", "r²SCAN single point, with a search for lower electronic states, in the DFT code, 6 runs (187 to 188 atoms): 1,929 to 2,220 s each on 16 vCPUs (AMD EPYC).", "r²SCAN single point, with a search for lower electronic states, in the DFT code, in which at least one calculation stopped for want of memory (188 atoms): 2,611 s on 16 vCPUs (AMD EPYC).", "PBEsol single point, with a search for lower electronic states, in the DFT code, 6 runs (187 to 188 atoms): 34 to 75 s each on one H200."]}